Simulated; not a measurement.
{"formula": "Rb3VS4", "space_group": "Pnma", "property": "band gap under pressure", "method": {"name": "r²SCAN+rVV10, from cells of slightly less and more volume with the shape and atoms relaxed, at 0 K", "program": "dft", "known_error": "In our tests of r²SCAN on nine mostly stiff crystals without moments, the gap's dE/d ln V was on average 1.0 eV from the measured one and its dE/dP 7 meV per GPa, though a soft crystal's error per GPa can be many times that."}, "notes": ["The remaining notes are on the crystal's structure and ground state.", "The gap in r²SCAN+rVV10 is typically 20 to 30% too narrow, by our tests."], "caution": "Some of these results are doubtful; see the notes after them.", "values": {"gap_slope_with_pressure_meV_per_GPa": -1.3, "gap_slope_with_log_volume_eV": 0.03, "least_direct_gap_slope_with_log_volume_eV": 0.03, "hydrostatic_bulk_modulus_GPa": 21.3}, "structure": {"cell": {"a": 9.376, "b": 10.86, "c": 9.349}, "sites": [["Rb", "4c", 0.1463, 0.25, 0.0904], ["Rb", "8d", 0.0462, 0.5412, 0.2922], ["V", "4c", 0.2194, 0.25, 0.518], ["S", "4c", 0.0065, 0.25, 0.4298], ["S", "4c", 0.2056, 0.25, 0.7469], ["S", "8d", 0.1707, 0.5865, 0.9512]], "relaxed_in": "r²SCAN+rVV10", "starting_structure": "a measured one from the Crystallography Open Database"}, "ground_state": {"method": "r²SCAN+rVV10", "program": "dft", "energy_above_hull_meV_per_atom": 0, "band_gap_eV": 1.97, "magnetic_order": "none"}, "notes_on_the_results": {"notes": ["With 2% less and more volume (steps of 0.02 in ln V), and the shape and atoms relaxed, the pressure changes by +0.45 and −0.40 GPa, which is a bulk modulus of 21.3 GPa. Each 1% of volume changes a by 0.28%, b by 0.41% and c by 0.31%.", "The r²SCAN+rVV10 gap changes by −1 meV when squeezed and by +1 meV when stretched, so dE/d ln V is 0.03 eV and dE/dP is −1.3 meV per GPa.", "The gap stays direct, so the least direct gap has nearly the same slope.", "A slope of under 1 eV in the volume is within the method's error, so even its sign is unsure."]}, "run_times": {"this_property": ["r²SCAN+rVV10 relaxation in a fixed cell, 6 runs (32 atoms, 54 k-points): from 21 s (1 step) to 43 s (4 steps) on 16 vCPUs (AMD EPYC), summing to 3.2 min.", "r²SCAN+rVV10 single point with band energies, 3 runs (32 atoms, 3×3×3 k-mesh): from 18 s (bands at 19 k-points) to 43 s (bands at 64 k-points) on 16 vCPUs (AMD EPYC), summing to 95 s.", "Together these used 77 vCPU-minutes."]}}